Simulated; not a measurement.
{"formula": "Rb4K2BiSb", "space_group": "P-6m2", "property": "electric field gradients and quadrupole couplings", "method": {"name": "r²SCAN+rVV10", "program": "dft", "known_error": "In our tests on 74 crystals, 83 quadrupole couplings of various elements lay typically 10% from the measured ones, and within 25% four times in five, though small ones can be far off."}, "notes": ["The gradients are for atoms at rest. Vzz is the tensor's principal value of largest size. A coupling is the size of eQVzz/h, for the isotope's tabulated quadrupole moment Q (Stone, IAEA, INDC(NDS)-0833, 2021, and for Bi arXiv:2503.19488). A site's number counts its element's sites in the structure's order. The gradients are calculated with harder PAW data than usual, which can change the gradients at elements other than Bi by about a tenth.", "Spin–orbit coupling is left out, which can move the gradients at and beside Bi and Sb. In our tests it moved some heavy elements' by next to nothing, and Bi's in Bi₂Se₃ by over half.", "The remaining notes are on the crystal's structure and ground state.", "The ground state's two gaps alone don't show whether spin–orbit coupling has inverted the bands.", "Without spin–orbit coupling, the gap in r²SCAN+rVV10 of a compound of Pb, Bi or Po can be far wider than the real one, as it is in PbTe and Bi₂Te₃.", "With spin–orbit coupling a gap in r²SCAN+rVV10 is usually too narrow, unless the bands are inverted, so it needn't be nearer the real one than the gap without."], "values": {"sites": {"Rb1": {"Vzz_1e21_V_per_m2": -1.9, "asymmetry": 0.0, "isotope": "87Rb", "quadrupole_coupling_size_MHz": 6.14, "highest_NQR_line_MHz": 3.07}, "Rb2": {"Vzz_1e21_V_per_m2": -2.62, "asymmetry": 0.0, "isotope": "87Rb", "quadrupole_coupling_size_MHz": 8.45, "highest_NQR_line_MHz": 4.23}, "K1": {"Vzz_1e21_V_per_m2": 3.61, "asymmetry": 0.0, "isotope": "39K", "quadrupole_coupling_size_MHz": 5.26, "highest_NQR_line_MHz": 2.63}, "K2": {"Vzz_1e21_V_per_m2": 3.69, "asymmetry": 0.0, "isotope": "39K", "quadrupole_coupling_size_MHz": 5.38, "highest_NQR_line_MHz": 2.69}, "Bi": {"Vzz_1e21_V_per_m2": 8.29, "asymmetry": 0.0, "Vzz_axis": "along c (towards a neighbouring Rb)", "isotope": "209Bi", "quadrupole_coupling_size_MHz": 84.6, "highest_NQR_line_MHz": 14.1}, "Sb": {"Vzz_1e21_V_per_m2": 2.42, "asymmetry": 0.0, "isotope": "121Sb", "quadrupole_coupling_size_MHz": 31.7, "highest_NQR_line_MHz": 9.52}}}, "structure": {"cell": {"a": 6.172, "c": 11.324}, "sites": [["Rb", "2g", 0, 0, 0.3362], ["Rb", "2h", "1/3", "2/3", 0.1681], ["K", "1e", "2/3", "1/3", 0], ["K", "1f", "2/3", "1/3", 0.5], ["Bi", "1a", 0, 0, 0], ["Sb", "1d", "1/3", "2/3", 0.5]], "relaxed_in": "r²SCAN+rVV10", "starting_structure": "a calculated one from the Open Quantum Materials Database"}, "ground_state": {"method": "r²SCAN+rVV10", "program": "dft", "energy_above_hull_meV_per_atom": 3, "magnetic_order": "none"}, "notes_on_the_results": {"notes": ["By Löwdin's projections, Bi's p orbital along the axis of Vzz holds 1.56 electrons, and the two across it 1.59 each on average. These counts move charge from anions to cations, so they compare only between sites with like neighbours, and to about 0.03 electron. In our tests an imbalance of under 0.2 electron followed the gradient poorly."]}, "run_times": {"this_property": ["r²SCAN+rVV10 single point with electric field gradients (8 atoms, 144 k-points, 800 eV cutoff): 66 s on 4 vCPUs (Intel Xeon).", "r²SCAN+rVV10 single point (8 atoms, 144 k-points): 31 s on 4 vCPUs (Intel Xeon).", "Together these used 6.5 vCPU-minutes."]}}